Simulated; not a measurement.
{"formula": "BaSrMnWO6", "space_group": "F-43m", "property": "surface energy and band edges", "of": {"face": "(1 1 1)", "terminations": ["half a plane of Mn, with BaO3 at 1.23 Å beneath it as cut", "half a plane of Mn, with SrO3 at 1.23 Å beneath it as cut"]}, "method": {"name": "r²SCAN+U (U = 1.7 eV on Mn and 3 eV on W) on a slab, with HSE06 for the band edges that are marked so", "program": "dft", "known_error": "Magnets with a gap are untested, and on ten faces of other crystals ionisation energies were on average 0.8 eV too low in r²SCAN and 0.4 eV off in HSE06, and up to 1.7 and 1.1 too low. No slab in those tests had a U."}, "notes": ["The slab was started in the crystal's magnetic order, and no other was tried at the face.", "The band edges are the crystal's own, and leave out the face's states in the gap, which either side may hold.", "The moments are sizes, for each element's outermost atoms, however deep those lie. Each is within a sphere whose radius is about 0.4 of its atom's shortest bond, so a change in that bond at the face changes the value by that alone.", "The cut leaves half of one plane on each side, and a face that ends in a whole plane can have very different values.", "The cut breaks 10.5 Ba–O (2.88 Å), 10.5 Mn–O (2.15 Å) and 10.5 Sr–O (2.88 Å) bonds per nm², for the two new faces together.", "The slab's two sides differ, so its energy and stress are their means, and any pair of numbers is in the order of the terminations.", "With a U, the d or f electrons at a face may have several states, and no other was sought.", "The slab is bare and stoichiometric. A learned potential (PET-OMat) chose its cut and starting positions, from which r²SCAN+U relaxed it, with its middle held. A reconstruction may have been missed.", "The values leave out spin–orbit coupling.", "The remaining notes are on the crystal's structure and ground state.", "In our tests on oxides of divalent Mn or Ni, the gap in r²SCAN with a U was mostly too narrow, by up to 1.8 eV.", "r²SCAN+U can choose the wrong magnetic order, or give one to a crystal that really has none."], "caution": "Some of these results are doubtful; see the notes after them.", "structure": {"cell": {"a": 8.142}, "sites": [["Ba", "4a", 0, 0, 0], ["Sr", "4b", 0.5, 0.5, 0.5], ["Mn", "4c", 0.25, 0.25, 0.25], ["W", "4d", 0.75, 0.75, 0.75], ["O", "24g", 0.5141, 0.25, 0.25]], "relaxed_in": "r²SCAN+U (U = 1.7 eV on Mn and 3 eV on W)", "starting_structure": "a calculated one from the Materials Project", "slab": {"atoms": 120, "thickness_A": 28.2, "surface_cell": {"a": 5.76, "b": 9.97, "gamma": 90.0}}}, "values": {"mean_surface_energy_J_per_m2": 1.06, "ionisation_energy_eV": [3.17, 3.53], "electron_affinity_eV": [0.99, 1.35], "ionisation_energy_hse06_eV": [3.75, 4.12], "electron_affinity_hse06_eV": [0.72, 1.08], "filled_surface_states_above_valence_top_eV": 0.14, "empty_surface_states_below_conduction_bottom_eV": 0.81, "mean_tensile_surface_stress_averaged_over_directions_N_per_m": 0.0, "outer_atoms_move_out_from_slab_middle_A": [{"Mn": -0.44}, {"Mn": -0.39}], "moment_within_spheres_of_topmost_atoms_μB": [{"Mn": 3.73}, {"Mn": 3.76}], "their_moment_within_spheres_in_the_crystal_μB": [{"Mn": 4.2}, {"Mn": 4.2}]}, "ground_state": {"method": "r²SCAN+U", "program": "dft", "energy_above_hull_meV_per_atom": 19, "magnetic_order": "antiferromagnetic"}, "notes_on_the_results": {"notes": ["Relaxed in a learned potential, the crystal itself gains a little by distorting, which may have lowered this surface energy by up to 0.06 J/m²."]}, "run_times": {"this_property": ["The learned potential PET-OMat, first guess at the structure, which DFT may not use (20 atoms): 14 s on 4 vCPUs (AMD EPYC).", "The learned potential PET-OMat, screening and relaxations of candidate slabs, 4 runs: from 2.3 min (at most 96 atoms, 1 face) to 5.8 min (at most 200 atoms, 2 faces) on 16 vCPUs, summing to 14 min.", "r²SCAN+U relaxation in a fixed cell, 6 runs (spin-polarised, cell with vacuum): from 67 s (60 atoms, 6 k-points, 5 steps) to 4.4 min (120 atoms, 4 k-points, 10 steps) on 16 vCPUs (AMD EPYC), summing to 19 min.", "r²SCAN+U single point, 14 runs (spin-polarised): from 34 s (60 atoms, 6 k-points, cell with vacuum) to 17 min (120 atoms, 60 k-points, cell with vacuum) on 16 vCPUs (AMD EPYC), summing to 52 min.", "r²SCAN+U single point, 2 runs (20 atoms, spin-polarised): 50 s (48 k-points) and 52 s (81 k-points) on 4 vCPUs (AMD EPYC).", "r²SCAN+U single point with band energies, 3 runs (spin-polarised, cell with vacuum): from 6.0 min (100 atoms, 8 k-points, bands at 18 k-points) to 8.4 min (120 atoms, 9 k-points, bands at 14 k-points) on 16 vCPUs (AMD EPYC), summing to 22 min.", "r²SCAN+U single point with band energies (20 atoms, 32 k-points, bands at 1 k-point, spin-polarised): 16 s on 4 vCPUs (AMD EPYC).", "HSE06 single point (20 atoms, 32 k-points, spin-polarised): 78 s on 16 vCPUs (AMD EPYC).", "HSE06 single point, 3 runs (spin-polarised, cell with vacuum): from 5.2 min (60 atoms, 6 k-points) to 8.5 min (80 atoms, 6 k-points) on 16 vCPUs (AMD EPYC), summing to 19 min.", "Together these used 34 vCPU-hours.", "These runs were for 3 cuts of its faces together."]}}